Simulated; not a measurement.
{"formula": "CsRbCu2S2", "space_group": "P2_1/m", "property": "spin–orbit splittings at the band edges", "method": {"name": "r²SCAN with spin–orbit coupling", "program": "dft", "known_error": "In our tests on 11 semiconductors with no atom heavier than tellurium, r²SCAN's split-off energies were typically 5% under the measured ones (in Carrier and Wei, arXiv:cond-mat/0403409), while its gaps are usually too narrow, and its spin splittings have had only one test against measurement (Sakano et al., arXiv:1205.3005)."}, "notes": ["The bands, and so the gap, were made self-consistent with spin–orbit coupling, with no atom moved.", "The crystal has an inversion, which with time reversal keeps every level twofold, so no band's spins are split.", "The remaining notes are on the crystal's structure and ground state.", "r²SCAN+rVV10 puts Cu's and Ag's filled d levels too high, so such a compound's gap is typically 0.6 to 1.1 eV too narrow, and can close."], "values": {"r²SCAN_gap_without_the_coupling_eV": 1.76, "r²SCAN_gap_with_the_coupling_eV": 1.75, "valence_top_at": "Γ", "conduction_bottom_at": "Γ", "valence_spin_splitting_meV": 0, "valence_spin_splitting_coefficient_α_eV_Å": 0, "conduction_spin_splitting_meV": 0, "conduction_spin_splitting_coefficient_α_eV_Å": 0}, "structure": {"cell": {"a": 7.722, "b": 4.983, "c": 10.162, "beta": 108.86}, "sites": [["Cs", "2e", 0.2076, 0.25, 0.428], ["Rb", "2e", 0.1976, 0.25, 0.925], ["Cu", "4f", 0.496, 0.5001, 0.2364], ["S", "2e", 0.7347, 0.25, 0.2972], ["S", "2e", 0.7429, 0.25, 0.8208]], "relaxed_in": "r²SCAN+rVV10", "starting_structure": "a guess, made by putting other elements into another crystal's structure, and relaxing or resizing it with learned potentials"}, "ground_state": {"method": "r²SCAN+rVV10", "program": "dft", "energy_above_hull_meV_per_atom": 1, "magnetic_order": "none"}, "notes_on_the_results": {"notes": ["Without the coupling, neither edge is a threefold level that lies clear of the other bands, so no split-off energy is given."]}, "run_times": {"this_property": ["r²SCAN single point, 2 runs (12 atoms): 15 s (32 k-points) and 33 s (120 k-points) on 4 vCPUs (Intel Xeon).", "r²SCAN single point with band energies (12 atoms, 32 k-points, bands at 80 k-points): 7 s on 16 vCPUs (AMD EPYC).", "r²SCAN single point with band energies (12 atoms, 32 k-points, bands at 21 k-points): 24 s on 4 vCPUs (Intel Xeon).", "r²SCAN+SOC single point with band energies (12 atoms, 32 k-points, with a search for the band edges over many further k-points): 18 s on 16 vCPUs (Intel Xeon).", "Together these used 11 vCPU-minutes."]}}